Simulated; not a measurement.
{"material": "amorphous ZrO₂", "defect": "Ag in place of Zr", "method": "These results are calculated by density functional theory, in the hybrid HSE06 unless a key names another functional. The film is modelled by 6 periodic cells, with no surface, which were chosen from 12 for a low energy and a wide gap. First the learned potential PET-MAD-S 1.6 quenched them from the melt at about 70 K/ps, with springs to keep hot anions from pairing. r²SCAN then aged each by keeping whichever of over 100 local disturbances lowered it, and r²SCAN+rVV10 relaxed it to zero stress. Plain r²SCAN then relaxed its atoms once more. Each site is a random Zr atom of a cell. The film only relaxes about the defect, and isn't melted or annealed with it, so an impurity that was there during growth may be bonded otherwise. Our plane-wave PAW DFT code relaxed each charge at fixed volume and spin, first in r²SCAN (500 eV) from distorted starts and from the neighbouring charges' structures, and then in HSE06 (450 eV) from the best of those, at Γ. Spin–orbit coupling and zero-point motion are left out. Charged cells have Kumagai and Oba's correction, and vertical levels that of Gake et al., both in our own code, with the film's dielectric constants from perturbation theory in r²SCAN, at Γ in one to three of its cells.", "known_error": "In our tests, mostly on vacancies, H and main-group guests in oxides and nitrides, a site's thermodynamic level in HSE06 moved by 0.05 eV in VASP at the same structures (root mean square), by 0.2 in a cell four times as large, and by 0.2 with 60% more starts, which moved a mean of six sites by 0.1. Most hardly moved, and a few by 1 eV or more. Those starts moved HSE06's vertical levels by 0.4 eV, and formation energies in both HSE06 and r²SCAN by 0.2, apart from two sites in Si₃N₄. Where we compared them, HSE06's gaps of such cells lay from about 1.5 eV under measured ones (SiO₂ and AlN) to about 1 over (Nb₂O₅), so whether a level near an edge is in a real film's gap isn't settled.", "check_against_measurements": "In HSE06, eleven vertical levels in amorphous oxides were 0.9 eV from measured absorption, photoemission and detrapping energies (root mean square), which misses our bar of 0.6, though an absorption also has the attraction that these leave out. The error in a change was 1.2 eV, against 2.1 for predicting none. HSE06's thermodynamic levels in two silicate glasses failed against redox potentials in melts: under 80% of pairs were in order, and changes were worse than predicting none. A melt compensates each charge and these cells don't, and the errors follow the defect's charge, by about 1 eV for each unit.", "definitions": "A level is the Fermi level at which two relaxed charges are equal in energy, whatever barrier lies between them. A vertical level keeps the atoms of its first charge, and has no attraction between electron and hole. Each method's edges are its own highest filled and lowest empty levels of the same cell with nothing added. They can be tail states, and they and the film's own traps can lie on the miscoordinated atoms that a fast quench leaves. U is the level at which a charge gains an electron less that at which it loses one. It is given only at sites where every carrier is on or beside the defect, and the spin on the Ag changes in both steps with no bond between anions made or broken, so its mean needn't be the difference of the mean levels. A carrier counts as spread if under about half of it lies in a sphere of 15 atoms' volume. So small a cell can't hold a shallow, hydrogen-like state. A state with no unpaired electron is spin-restricted. Each method has its own state of each charge, which is the lowest that it found, except that one with a spread carrier has to be 0.7 eV lower to count, and one with a carrier trapped elsewhere 0.5 eV. Charges that weren't tried can be lower, as the film itself can trap further carriers. A bond is any contact within 0.45 Å of the covalent radii's sum that no third atom bridges at over 80°. Formation energies have the Fermi level at the method's own valence edge, and exchange atoms with fcc Ag and ω-Zr. They leave out what the glass itself gained, where undoing the defect shows a gain. If the Ag held all the change, its formal valence would be the charge plus 4. An atom's spin or share is that in its Voronoi cell.", "charges_tried": ["0", "−1", "−2", "−3"], "site": "1 of 6", "place_angstrom": [2.4, 1.22, 5.74], "bonds_of_the_Zr_that_was_there_in_r2scan": "O at 2.01, O at 2.08, O at 2.09, O at 2.11, O at 2.31, O at 2.33, O at 2.39 Å", "the_host_cells_atoms_by_number_of_bonds_in_r2scan": {"O": {"2": 1, "3": 48, "4": 23}, "Zr": {"5": 1, "6": 12, "7": 23}}, "structure_before_relaxing_made_from_the_r2scan_host": {"lattice_angstrom": [[10.781, -0.243, 0.271], [-0.239, 11.402, 0.036], [0.272, 0.034, 10.858]], "positions_angstrom": {"O1": [11.08, 0.84, 10.55], "O2": [0.97, 1.37, 7.25], "O3": [10.12, 6.13, 8.56], "O4": [5.57, 4.63, 1.1], "O5": [1.54, 9.35, 1.35], "O6": [9.0, 8.12, 9.72], "O7": [5.75, 11.24, 7.45], "O8": [2.54, 5.81, 5.42], "O9": [9.94, 6.13, 0.72], "O10": [10.01, 3.56, 1.99], "O11": [0.52, 10.02, 9.43], "O12": [8.1, 4.27, 5.64], "O13": [11.04, 8.69, 3.85], "O14": [5.45, 4.95, 3.89], "O15": [10.36, 9.97, 7.36], "O16": [4.99, 7.62, 0.93], "O17": [-0.52, 7.84, 6.15], "O18": [5.62, 1.86, 1.36], "O19": [8.41, 4.07, 10.84], "O20": [6.07, 11.73, 3.92], "O21": [2.15, 5.17, 8.2], "O22": [10.06, 2.67, 4.63], "O23": [7.68, 6.67, 6.72], "O24": [0.89, 3.88, 10.21], "O25": [4.41, 1.62, 6.08], "O26": [2.54, 5.73, 0.32], "O27": [3.29, 10.88, 4.7], "O28": [9.12, -0.2, 4.6], "O29": [1.23, 0.35, 2.14], "O30": [2.76, -0.11, 10.47], "O31": [3.28, 3.02, 0.6], "O32": [5.83, 7.79, 3.59], "O33": [5.27, 1.02, 9.83], "O34": [-0.43, 5.56, 4.37], "O35": [0.93, 6.89, 2.11], "O36": [8.14, 5.87, 2.97], "O37": [4.39, 6.22, 8.71], "O38": [1.71, 8.08, 8.19], "O39": [9.53, 9.22, 1.45], "O40": [6.79, 6.54, 9.44], "O41": [3.18, 8.34, 5.77], "O42": [7.19, 1.91, 5.92], "O43": [7.02, 2.24, 8.62], "O44": [8.09, 4.61, 8.17], "O45": [1.83, 4.36, 2.76], "O46": [7.95, 9.43, 6.35], "O47": [5.34, 3.95, 9.29], "O48": [3.11, 2.7, 8.68], "O49": [8.62, 0.52, 7.54], "O50": [9.14, 12.41, 2.06], "O51": [3.34, 8.42, 10.37], "O52": [5.46, 3.86, 6.73], "O53": [7.6, 7.27, 0.99], "O54": [1.35, 13.51, 4.16], "O55": [4.26, 8.84, 8.1], "O56": [7.71, 1.47, 0.09], "O57": [8.6, 8.17, 4.15], "O58": [2.2, 3.26, 6.22], "O59": [4.01, -0.4, 2.04], "O60": [6.9, -1.09, 1.78], "O61": [2.76, 11.06, 7.49], "O62": [4.19, 2.66, 3.62], "O63": [8.66, 10.75, 9.94], "O64": [9.89, 2.33, 8.91], "O65": [3.8, 6.16, 2.57], "O66": [6.35, 9.64, 9.93], "O67": [5.17, 6.74, 6.21], "O68": [7.3, 2.79, 3.3], "O69": [0.91, -0.24, 4.74], "O70": [3.38, 8.62, 3.16], "O71": [10.54, 3.9, 6.92], "O72": [5.75, 9.67, 5.21], "Zr73": [6.19, 6.28, 2.16], "Zr74": [4.95, 2.17, 7.93], "Zr75": [7.76, 9.18, 0.33], "Zr76": [7.16, 0.15, 9.12], "Zr77": [3.02, 6.83, 7.28], "Zr78": [8.75, 6.02, 10.06], "Zr79": [9.77, 7.43, 2.54], "Zr80": [0.27, 10.77, 0.55], "Zr81": [10.62, 0.96, 3.77], "Zr82": [2.57, 9.82, 9.11], "Zr83": [2.13, -1.22, 3.24], "Zr84": [5.73, 3.05, 4.8], "Zr85": [5.13, 9.99, 3.16], "Zr86": [10.4, 0.12, 8.64], "Zr87": [6.22, 5.5, 7.68], "Zr88": [3.86, 4.08, 2.33], "Zr89": [1.07, 3.33, 8.03], "Zr90": [9.64, 2.4, 0.26], "Zr91": [5.27, 7.92, 9.79], "Zr92": [7.38, -0.11, 5.74], "Zr93": [3.96, 6.89, 4.46], "Zr94": [7.01, 7.96, 5.35], "Zr95": [8.51, 2.8, 7.26], "Zr96": [2.76, 7.63, 1.37], "Zr97": [10.51, 8.19, 8.39], "Zr98": [3.4, 4.5, 9.7], "Zr99": [1.14, 4.1, 4.72], "Zr100": [0.68, 5.1, 1.08], "Zr101": [4.07, 1.07, 11.47], "Zr102": [4.12, 10.05, 6.43], "Zr103": [8.82, 4.11, 3.72], "Zr104": [6.63, 3.13, 10.69], "Zr105": [7.3, 1.0, 2.21], "Zr106": [9.49, 5.68, 6.56], "Zr107": [9.9, 9.42, 5.4], "Ag108": [2.4, 1.22, 5.74]}}, "gap_in_hse06_ev": 5.28, "gap_in_r2scan_ev": 4.11, "levels": [{"charges": "0/−1", "above_valence_edge_in_hse06_ev": 0.89, "below_conduction_edge_in_hse06_ev": 4.39, "above_valence_edge_in_r2scan_ev": 0.34, "notes_on_hse06": ["Here the spin changes on the atoms beside the Ag, and hardly on the Ag itself."]}, {"charges": "−1/−2", "above_valence_edge_in_hse06_ev": 2.29, "below_conduction_edge_in_hse06_ev": 2.99, "above_valence_edge_in_r2scan_ev": 1.64}, {"charges": "−2/−3", "above_valence_edge_in_hse06_ev": 2.64, "below_conduction_edge_in_hse06_ev": 2.64, "above_valence_edge_in_r2scan_ev": 2.04}], "vertical_levels": [{"from_charge": "0", "to_charge": "−1", "above_valence_edge_in_hse06_ev": 1.98, "below_conduction_edge_in_hse06_ev": 3.3}, {"from_charge": "−1", "to_charge": "−2", "above_valence_edge_in_hse06_ev": 3.53, "below_conduction_edge_in_hse06_ev": 1.75}, {"from_charge": "−2", "to_charge": "−1", "above_valence_edge_in_hse06_ev": 0.99, "below_conduction_edge_in_hse06_ev": 4.29}, {"from_charge": "−2", "to_charge": "−3", "above_valence_edge_in_hse06_ev": 3.99, "below_conduction_edge_in_hse06_ev": 1.29}, {"from_charge": "−3", "to_charge": "−2", "above_valence_edge_in_hse06_ev": 1.37, "below_conduction_edge_in_hse06_ev": 3.91}], "u_by_charge_in_hse06_ev": {"−2": 0.35}, "states_in_hse06": [{"charge": "0", "unpaired_electrons": 1, "carriers": "on or beside the defect", "lowest_of_the_charges_tried_at_fermi_levels": "below 0.89 eV", "formation_energy_in_r2scan_ev": 12.92, "bonds_of_the_added_Ag": "O at 1.92, O at 1.93, O at 2.05, O at 2.11 Å", "atoms_with_most_spin": [{"atom": "O58", "spin": 0.72, "from_the_added_atom_angstrom": 2.1, "bonds": "Ag at 2.05, Zr at 2.18, Zr at 2.29 Å"}, {"atom": "O2", "spin": 0.21, "from_the_added_atom_angstrom": 2.9, "bonds": "Zr at 1.99, Zr at 2.00 Å"}], "other_minima": [{"uncorrected_energy_over_this_in_hse06_ev": 0.11, "unpaired_electrons": 1, "carriers": "some trapped elsewhere in the film"}, {"uncorrected_energy_over_this_in_hse06_ev": 0.31, "unpaired_electrons": 3}, {"uncorrected_energy_over_this_in_hse06_ev": 0.71, "unpaired_electrons": 3}, {"uncorrected_energy_over_this_in_hse06_ev": 0.99, "unpaired_electrons": 3, "carriers": "some trapped elsewhere in the film"}], "unpaired_electrons_tried_in_either_method": [1, 3], "starts": {"HSE06": 7, "r²SCAN": 23}, "largest_force_ev_per_angstrom": 0.044, "relaxed_positions_of_atoms_that_moved_over_0.15_angstrom": {"O2": [0.93, 1.54, 7.26], "O7": [5.88, 11.06, 7.54], "O14": [6.01, 5.29, 4.06], "O22": [10.18, 2.71, 4.51], "O25": [4.46, 1.04, 6.41], "O26": [2.63, 5.58, 0.45], "O36": [8.38, 5.89, 2.85], "O51": [3.35, 8.24, 10.42], "O58": [2.31, 3.12, 6.22], "O61": [2.53, 10.77, 7.62], "O62": [4.36, 3.1, 3.82], "O65": [3.86, 6.08, 2.72], "O69": [0.78, -0.36, 4.58], "Zr82": [2.51, 9.67, 9.21], "Zr84": [6.08, 3.43, 4.79], "Zr102": [4.03, 10.2, 6.55], "Zr103": [8.94, 4.15, 3.64], "Ag108": [2.98, 1.44, 5.25]}}, {"charge": "−1", "unpaired_electrons": 0, "carriers": "on or beside the defect", "lowest_of_the_charges_tried_at_fermi_levels": "above 0.89 eV and below 2.29 eV", "formation_energy_in_r2scan_ev": 13.26, "correction_included_in_hse06_ev": 0.12, "bonds_of_the_added_Ag": "O at 1.93, O at 1.94, O at 2.02, O at 2.16 Å", "other_minima": [{"uncorrected_energy_over_this_in_hse06_ev": 0.59, "unpaired_electrons": 2}], "unpaired_electrons_tried_in_either_method": [0, 2], "starts": {"HSE06": 4, "r²SCAN": 16}, "largest_force_ev_per_angstrom": 0.011, "relaxed_positions_of_atoms_that_moved_over_0.15_angstrom": {"O7": [5.87, 11.07, 7.52], "O14": [6.01, 5.36, 4.09], "O25": [4.39, 1.07, 6.46], "O26": [2.65, 5.58, 0.43], "O32": [5.82, 7.94, 3.53], "O36": [8.38, 5.88, 2.84], "O51": [3.33, 8.22, 10.41], "O54": [1.43, 13.53, 3.98], "O58": [2.32, 3.21, 6.12], "O61": [2.49, 10.72, 7.59], "O62": [4.4, 3.14, 3.78], "O65": [3.88, 6.09, 2.7], "O69": [0.79, -0.36, 4.59], "Zr82": [2.51, 9.66, 9.19], "Zr84": [6.09, 3.47, 4.78], "Zr88": [3.74, 4.09, 2.21], "Zr102": [4.02, 10.23, 6.53], "Zr103": [8.98, 4.14, 3.64], "Ag108": [2.91, 1.47, 5.27]}}, {"charge": "−2", "unpaired_electrons": 1, "carriers": "on or beside the defect", "lowest_of_the_charges_tried_at_fermi_levels": "above 2.29 eV and below 2.64 eV", "formation_energy_in_r2scan_ev": 14.9, "correction_included_in_hse06_ev": 0.37, "bonds_of_the_added_Ag": "O at 2.05, O at 2.09, O at 2.18, O at 2.37, O at 2.53 Å", "atoms_with_most_spin": [{"atom": "Ag108", "spin": 0.48}, {"atom": "O58", "spin": 0.19, "from_the_added_atom_angstrom": 2.2, "bonds": "Zr at 1.97, Zr at 2.12, Ag at 2.18 Å"}, {"atom": "O54", "spin": 0.15, "from_the_added_atom_angstrom": 2.1, "bonds": "Zr at 2.00, Zr at 2.05, Ag at 2.05 Å"}], "unpaired_electrons_tried_in_either_method": [1], "starts": {"HSE06": 1, "r²SCAN": 14}, "largest_force_ev_per_angstrom": 0.025, "relaxed_positions_of_atoms_that_moved_over_0.15_angstrom": {"O2": [1.01, 1.4, 7.47], "O7": [5.87, 11.1, 7.5], "O25": [4.78, 1.52, 6.1], "O27": [3.41, 10.78, 4.6], "O42": [7.33, 1.9, 5.88], "O54": [1.26, 13.58, 3.96], "O61": [2.99, 11.1, 7.72], "O69": [0.83, -0.35, 4.61], "Ag108": [2.84, 1.47, 5.32]}}, {"charge": "−3", "unpaired_electrons": 0, "carriers": "on or beside the defect", "lowest_of_the_charges_tried_at_fermi_levels": "above 2.64 eV", "formation_energy_in_r2scan_ev": 16.94, "correction_included_in_hse06_ev": 0.78, "bonds_of_the_added_Ag": "O at 2.30, O at 2.34, O at 2.40, O at 2.44, O at 2.50, O at 2.55 Å", "unpaired_electrons_tried_in_either_method": [0, 2], "starts": {"HSE06": 1, "r²SCAN": 12}, "largest_force_ev_per_angstrom": 0.021, "relaxed_positions_of_atoms_that_moved_over_0.15_angstrom": {"O2": [1.01, 1.42, 7.51], "O7": [5.88, 11.1, 7.48], "O8": [2.6, 5.94, 5.48], "O25": [4.77, 1.55, 6.07], "O27": [3.51, 10.68, 4.53], "O42": [7.34, 1.9, 5.86], "O54": [1.24, 13.62, 3.92], "O58": [2.03, 3.5, 6.24], "O61": [3.03, 11.12, 7.73], "O69": [0.88, -0.36, 4.6], "O71": [10.38, 3.88, 6.95], "Zr99": [1.03, 3.99, 4.67], "Ag108": [2.54, 1.17, 5.69]}}]}